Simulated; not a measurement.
{"formula": "NiCu2Al4", "space_group": "I4/mmm", "property": "plasma frequency and Fermi velocity", "method": {"name": "r²SCAN", "program": "The DFT code and BoltzTraP2 26.3.1", "known_error": "In our tests on 28 metals, its plasma frequencies missed the measured ones by 13% in the median and were mostly too high, most of all in the magnets Fe and FeSn, at 1.7 and 2.6 times the measured."}, "notes": ["BoltzTraP2 interpolated the bands from 480 irreducible k-points. The sums over the Fermi surface are at 300 K, without spin–orbit coupling. The plasma frequency is Drude's, unscreened. All electrons are taken to have one mean free path λ, which isn't calculated. Correlations that make electrons heavier are left out."], "values": {"plasma_frequency_eV": 6.55, "rms_fermi_velocity_1e5_m_per_s": 10.2, "resistivity_times_mean_free_path_1e-16_ohm_m2": 12.2, "lowest_plasma_frequency_eV": 6.46, "highest_plasma_frequency_eV": 6.71, "resistivity_times_mean_free_path_along_best_axis_1e-16_ohm_m2": 11.9, "resistivity_times_mean_free_path_along_worst_axis_1e-16_ohm_m2": 12.4}, "structure": {"cell": {"a": 5.747, "c": 5.85}, "sites": [["Ni", "2a", 0, 0, 0], ["Cu", "4c", 0, 0.5, 0], ["Al", "8f", 0.25, 0.25, 0.25]], "relaxed_in": "r²SCAN", "starting_structure": "a calculated one from the Alexandria database"}, "ground_state": {"method": "r²SCAN", "program": "dft", "energy_above_hull_meV_per_atom": 93, "magnetic_order": "none"}, "notes_on_the_results": {"notes": ["The plasma frequency is 6.46 eV in the ab plane and 6.71 along c, with a root mean square of 6.55. On their own k-mesh, these sums have 0.22 states per eV and atom at the Fermi level.", "The resistivity times λ is 12.4 × 10⁻¹⁶ Ω m² in the ab plane and 11.9 along c, with a harmonic mean of 12.2."]}, "run_times": {"this_property": ["r²SCAN single point with band energies, 2 runs (7 atoms, 8×8×8 k-mesh): 20 s (bands at 75 k-points) and 25 s (bands at 196 k-points) on 4 vCPUs (Intel Xeon).", "r²SCAN single point with band energies, 3 runs (7 atoms, 8×8×8 k-mesh): from 4 s to 5 s (both of those: bands at 320 k-points) on 16 vCPUs (AMD EPYC), summing to 14 s.", "BoltzTraP2, band interpolation and Boltzmann transport, 3 runs (7 atoms, 5 bands): from 10 s (75 irreducible k-points) to 14 s (480 irreducible k-points) on 4 vCPUs (AMD EPYC), summing to 34 s.", "Together these used 9.0 vCPU-minutes."]}}